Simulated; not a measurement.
{"formula": "Sr2InReO6", "space_group": "P2_1/c", "property": "a calculation that gave no result", "of": {"calculation": "magnetocrystalline anisotropy", "settings": {"functional": "r2SCAN", "self-consistent": false}}, "method": {"name": "magnetocrystalline anisotropy, for the crystal as relaxed in r²SCAN", "program": "dft"}, "notes": ["The remaining notes are on the crystal's structure and ground state.", "The magnetic orders were compared without spin–orbit coupling, which is strong on Re, and can change which is lowest.", "r²SCAN can choose the wrong magnetic order, or give one to a crystal that really has none."], "caution": "The crystal's structure or ground state is in some doubt; see the notes after the results.", "structure": {"cell": {"a": 5.714, "b": 5.737, "c": 9.912, "beta": 125.65}, "sites": [["Sr", "4e", 0.2558, 0.0312, 0.7489], ["In", "2a", 0, 0, 0], ["Re", "2d", 0.5, 0, 0.5], ["O", "4e", 0.1964, 0.0126, 0.2628], ["O", "4e", 0.259, 0.7074, 0.0382], ["O", "4e", 0.335, 0.2273, 0.0331]], "relaxed_in": "r²SCAN", "starting_structure": "a calculated one from the Open Quantum Materials Database"}, "ground_state": {"method": "r²SCAN", "program": "dft", "energy_above_hull_meV_per_atom": 37, "magnetic_order": "ferromagnetic"}, "notes_on_the_results": {"notes": ["The anisotropy is not settled, since second variation couldn't be solved, and self-consistent runs alone aren't made for an order of so low a symmetry. The finest k-mesh has 60 points, with a smearing of 0.05 eV.", "The remaining notes are on the crystal's structure and ground state.", "Without a U, the gap in r²SCAN of a compound with moments on an open d shell can be several times too narrow."]}, "run_times": {"this_calculation": ["r²SCAN single point with force-theorem magnetic anisotropy, stopped by an error (20 atoms, 60 k-points, spin-polarised): 39 s on 16 vCPUs (AMD EPYC).", "r²SCAN single point (20 atoms, 60 k-points, spin-polarised): 18 s on 16 vCPUs (AMD EPYC).", "pymatgen, Ewald sums of magnetic dipoles: 1 s on 4 vCPUs (AMD EPYC).", "Together these used 15 vCPU-minutes."]}}